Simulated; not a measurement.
{"formula": "NaHoS2", "space_group": "R-3m", "property": "band gap under pressure", "method": {"name": "r²SCAN, from cells of slightly less and more volume with the shape and atoms relaxed, at 0 K", "program": "our DFT code", "known_error": "In our tests of r²SCAN on nine mostly stiff crystals without moments, the gap's dE/d ln V was on average 1.0 eV from the measured one and its dE/dP 7 meV per GPa, though a soft crystal's error per GPa can be many times that; none of those tests used our PAW files with 4f in the core."}, "notes": ["With 4f held in the core, the band edges are those of the other electrons, and the real crystal may have a 4f level between them.", "The remaining notes are on the crystal's structure and ground state.", "Ho is calculated as trivalent, with its 4f electrons held in the core, so their moment and levels are left out. Its PAW file is pslibrary's, regenerated with an added f projector that was set by agreement with VASP.", "The gap in r²SCAN is usually too narrow, but the 4f levels that are left out, above all Pr's and Tb's, can really lie inside a wide gap, and make the real one narrower still."], "caution": "The crystal's structure or ground state is in some doubt; see the notes after the results.", "structure": {"cell": {"a": 3.949, "c": 19.832}, "sites": [["Na", "3a", 0, 0, 0], ["Ho", "3b", 0, 0, 0.5], ["S", "6c", 0, 0, 0.2424]], "relaxed_in": "r²SCAN", "starting_structure": "a measured one from the Crystallography Open Database"}, "values": {"gap_slope_with_pressure_meV_per_GPa": -45.6, "gap_slope_with_log_volume_eV": 2.25, "least_direct_gap_slope_with_log_volume_eV": 1.53, "hydrostatic_bulk_modulus_GPa": 49.4}, "ground_state": {"method": "r²SCAN", "program": "our DFT code", "energy_above_hull_meV_per_atom": 0, "band_gap_eV": 2.68, "magnetic_order_without_4f_moments": "none"}, "notes_on_the_results": {"notes": ["With 2% less and more volume (steps of 0.02 in ln V), and the shape and atoms relaxed, the pressure changes by +1.04 and −0.94 GPa, which is a bulk modulus of 49.4 GPa. Each 1% of volume changes a by 0.25% and c by 0.50%.", "The r²SCAN gap changes by −46 meV when squeezed and by +44 meV when stretched, so dE/d ln V is 2.25 eV and dE/dP is −45.6 meV per GPa.", "The least direct gap changes by −31 meV when squeezed and by +31 meV when stretched, so its dE/d ln V is 1.53 eV and its dE/dP is −31.0 meV per GPa.", "The remaining notes are on the crystal's structure and ground state.", "Learned potentials relaxed some other structures of this formula and put them higher, and DFT didn't calculate them, so one may still be lower."]}, "run_times": {"this_property": ["Our DFT code, r²SCAN relaxation in a fixed cell, 5 runs (4 atoms, 500 k-points): from 7 s (1 step) to 13 s (3 steps) on 4 vCPUs (AMD EPYC), summing to 44 s.", "Our DFT code, r²SCAN single point with band energies, 3 runs (4 atoms, 108 k-points, bands at 46 k-points): 6 s each on 4 vCPUs (AMD EPYC), summing to 18 s.", "Together these used 4.1 vCPU-minutes."]}}